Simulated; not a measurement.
{"formula": "GeS2", "space_group": "P4_2/nmc", "property": "Bader charges", "method": {"name": "r²SCAN+rVV10, with Bader's analysis of the density", "program": "our DFT code", "known_error": "In our tests on over 100 crystals, our DFT code's and VASP's mean charges of an element differed by 0.01 e in the median, and by about 0.3 e at most, in perchlorates, where our DFT code's match a calculation with all the electrons."}, "notes": ["A Bader charge is not an oxidation state: in a salt it's usually smaller, and in an alloy it also counts how the atoms share the space.", "Our own script averages the atoms' charges, and gives any maximum of the density on a bond between two like atoms of a non-metal or metalloid to those atoms.", "The remaining notes are on the crystal's structure and ground state.", "A real form can lie above another if it is made at high pressure or temperature. DFT can also misrank two forms, as r²SCAN puts rutile above anatase, and hcp Co above bcc.", "The gap in r²SCAN+rVV10 is typically 20 to 30% too narrow, by our tests."], "caution": "The crystal's structure or ground state is in some doubt; see the notes after the results.", "values": {"mean_charges_e": {"Ge": 1.4, "S": -0.7}, "mean_basin_volumes_Å3": {"Ge": 12.8, "S": 26.8}}, "structure": {"origin_choice": 2, "cell": {"a": 3.476, "c": 11.007}, "sites": [["Ge", "2a", 0.75, 0.25, 0.75], ["S", "4d", 0.25, 0.25, 0.1221]], "relaxed_in": "r²SCAN+rVV10", "starting_structure": "a calculated one from the Materials Project"}, "ground_state": {"method": "r²SCAN+rVV10", "program": "our DFT code", "energy_above_hull_meV_per_atom": 26, "magnetic_order": "none"}, "notes_on_the_results": {"notes": ["The remaining notes are on the crystal's structure and ground state.", "The crystal lies 26 meV per atom above another structure of this formula, a measured one (COD 1528803) in space group I-42d, whose strongest bonds, judged by their lengths, form a three-dimensional network."]}, "run_times": {"this_property": ["Our DFT code, r²SCAN+rVV10 single point with Bader charges (6 atoms, 288 k-points): 14 s on 4 vCPUs (Intel Xeon)."]}}